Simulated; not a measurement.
{"formula": "Y3GaSi", "space_group": "Cmmm", "property": "plasma frequency and Fermi velocity", "method": {"name": "r²SCAN", "program": "The DFT code and BoltzTraP2 26.3.1", "known_error": "In our tests on 28 metals, its plasma frequencies missed the measured ones by 13% in the median and were mostly too high, most of all in the magnets Fe and FeSn, at 1.7 and 2.6 times the measured."}, "notes": ["BoltzTraP2 interpolated the bands from 344 irreducible k-points. The sums over the Fermi surface are at 300 K, without spin–orbit coupling. The plasma frequency is Drude's, unscreened. All electrons are taken to have one mean free path λ, which isn't calculated. Correlations that make electrons heavier are left out."], "values": {"plasma_frequency_eV": 1.63, "rms_fermi_velocity_1e5_m_per_s": 2.7, "resistivity_times_mean_free_path_1e-16_ohm_m2": 52.4, "lowest_plasma_frequency_eV": 1.37, "highest_plasma_frequency_eV": 1.97, "resistivity_times_mean_free_path_along_best_axis_1e-16_ohm_m2": 36.5, "resistivity_times_mean_free_path_along_worst_axis_1e-16_ohm_m2": 75.2}, "structure": {"cell": {"a": 10.629, "b": 10.754, "c": 4.304}, "sites": [["Y", "4e", 0.25, 0.25, 0], ["Y", "4h", 0.1801, 0, 0.5], ["Y", "4j", 0, 0.3276, 0.5], ["Ga", "4i", 0, 0.1197, 0], ["Si", "4g", 0.3853, 0, 0]], "relaxed_in": "r²SCAN", "starting_structure": "a calculated one, made by putting other elements into a structure from the Materials Project or the Crystallography Open Database and relaxing it with the learned potential PET-OMat"}, "ground_state": {"method": "r²SCAN", "program": "dft", "energy_above_hull_meV_per_atom": 31, "magnetic_order": "none"}, "notes_on_the_results": {"notes": ["The plasma frequency is 1.97 eV along a, 1.50 along b and 1.37 along c, with a root mean square of 1.63. On their own k-mesh, these sums have 0.34 states per eV and atom at the Fermi level.", "The resistivity times λ is 36.5 × 10⁻¹⁶ Ω m² along a, 60.1 along b and 75.2 along c, with a harmonic mean of 52.4."]}, "run_times": {"this_property": ["r²SCAN single point with band energies, 5 runs (10 atoms, 180 k-points): from 10 s (bands at 155 k-points) to 16 s (bands at 320 k-points) on 16 vCPUs (AMD EPYC), summing to 65 s.", "BoltzTraP2, band interpolation and Boltzmann transport, 3 runs (10 atoms, 8 bands): from 3 s (60 irreducible k-points) to 6 s (344 irreducible k-points) on 4 vCPUs (Intel Xeon), summing to 12 s.", "Together these used 18 vCPU-minutes."]}}